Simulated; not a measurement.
{"material": "amorphous Hf₄₇Zr₃₀Al₂₃ oxynitride with 31% N", "family": "amorphous high-κ oxides", "design": {"base": "Hf", "second": "Al", "second_percent": 23, "third": "Zr", "third_percent": 30, "fourth": null, "fourth_percent": 0, "nitrogen": 31}, "nominal_atomic_percent": {"Al": 8.74, "Hf": 17.86, "N": 19.22, "O": 42.78, "Zr": 11.4}, "method": "One cell of this glass, which learned potentials quenched from the melt and DFT then relaxed. One cell's values scatter about the glass's. Springs kept the hot anions from pairing. So fast a quench leaves more disorder than a real glass has, and the composition may really crystallise or unmix. VASP then calculated the cells in r²SCAN+rVV10 at one k-point, without spin. A cell counts as relaxed if no force is over 0.15 eV/Å. A learned potential proposes how the ions follow a strain or a field, and directions in which it slides are pinned. That can leave one cell's modulus a fifth too high. The moduli are Voigt's averages, an upper bound. Neighbours are counted within 1.32 times the cation's usual distance to its three nearest anions, and their means are over the cations. The mean bond length averages each kind of bond's median. The formation energy is from the elements' crystals and molecules, whose runs had their own cutoff and k-meshes, with no correction. The electrons' responses are plain r²SCAN's. The spectrum is of independent electrons on a finer mesh, with the empty bands raised by HSE06's shift. Tauc's line is fitted where α is 30,000 to 200,000 per cm, and no gap is given where it ends well below the cells' lowest transitions. The index is at 633 nm, from ε∞ in a finite field, with that spectrum's dispersion.", "check_against_measurements": {"summary": "Against measurements on dense films and bulk glasses of oxides and oxynitrides, this method's mean error, and its root-mean-square error in a change, were: density 1% low and 5% (45 cases); Young's modulus 18% low and 21% (29 cases); index 1% high and 3% (34 cases); dielectric constant κ 3% low and 37% (76 cases); Tauc gap 13% low and 23% (31 cases, and 1 with no value). Over amorphous materials of all sorts, they were 1% high and 2% for 50 bond lengths, and 1% high and 13% for 53 coordination numbers. No formation energy or thermal conductivity was compared.", "properties": {"density": {"bar": "met", "least_change_taken_as_resolved": "12%"}, "Young's modulus": {"bar": "missed, with an error in a change of 21% (23% among films), against a bar of 11% and 64% for predicting no change", "least_change_taken_as_resolved": "26%"}, "refractive index": {"bar": "missed, with an error in a change of 4.1% among films, against a bar of 3.5% and 19% for predicting no change", "least_change_taken_as_resolved": "7%"}, "dielectric constant κ": {"bar": "missed, with an error in a change of 37% (45% among films), against a bar of 15% and 90% for predicting no change", "least_change_taken_as_resolved": "57%"}, "Tauc gap": {"bar": "missed, with an error in a change of 23%, against a bar of 9% and 39% for predicting no change", "least_change_taken_as_resolved": "26%"}, "mean bond length": {"bar": "missed, with an error in a change of 2.7% among films, against a bar of 2% and 22% for predicting no change", "least_change_taken_as_resolved": "4%"}, "mean coordination number": {"bar": "missed, with an error in a change of 13% (15% among films), against a bar of 10% and 69% for predicting no change", "least_change_taken_as_resolved": "17%"}}}, "known_limit": "In the comparison with measurements, five of nine films with much La or Zr had a calculated κ of 1.6 to 1.8 times the measured one, though two of LaLuO₃ had a third too little. So a rise in κ that comes from adding either may not be real.", "atoms_in_the_cell": {"Al": 9, "Hf": 18, "N": 19, "O": 43, "Zr": 11}, "density_g_per_cm3": 7.163, "youngs_modulus_gpa": 159.501, "mean_coordination": 5.684, "mean_bond_length_angstrom": 2.082, "formation_energy_ev_per_atom": -2.923, "static_dielectric_constant": 18.561, "refractive_index": 2.25, "tauc_gap_ev": 3.804, "bulk_modulus_gpa": 132.21, "shear_modulus_gpa": 61.397, "electronic_dielectric_constant": 4.825, "hse06_gap_between_levels_at_gamma_ev": 3.888, "failures": [], "structure_from_the_learned_potential": {"cubic_cell_side_angstrom": 10.793, "positions_angstrom": {"Al": [[5.76, 4.407, 4.046], [3.195, 10.56, 5.253], [0.707, 2.402, 7.173], [3.79, 8.381, 6.596], [0.45, 4.019, 10.06], [0.126, 0.332, 4.317], [3.865, 0.316, 1.462], [3.909, 10.161, 9.052], [3.05, 5.261, 9.48]], "Hf": [[6.616, 1.745, 7.758], [3.529, 3.599, 1.034], [8.449, 9.224, 3.433], [1.704, 1.651, 10.101], [0.178, 7.054, 9.493], [5.946, 0.573, 4.28], [9.995, 7.968, 6.419], [6.556, 9.41, 7.825], [7.461, 7.587, 0.591], [1.884, 8.089, 4.387], [6.394, 2.636, 1.741], [6.533, 10.631, 0.232], [8.778, 4.462, 7.25], [9.702, 1.43, 1.647], [3.597, 2.688, 6.337], [9.123, 5.993, 3.834], [9.169, 9.627, 9.52], [9.193, 2.011, 9.432]], "N": [[7.798, 3.351, 8.849], [10.08, 6.269, 7.613], [3.841, 8.932, 4.757], [7.117, 8.994, 9.827], [8.335, 2.402, 6.43], [2.276, 3.665, 9.996], [3.32, 10.072, 7.166], [5.586, 0.747, 2.076], [10.555, 2.077, 3.571], [1.487, 7.861, 0.226], [10.651, 5.223, 2.795], [8.211, 0.452, 8.546], [2.764, 1.669, 1.053], [6.607, 0.133, 6.333], [1.624, 3.686, 5.981], [10.653, 2.499, 0.149], [5.388, 3.209, 0.03], [4.073, 1.289, 4.979], [3.077, 6.71, 6.189]], "O": [[0.261, 0.933, 6.128], [5.504, 7.943, 6.938], [1.778, 6.072, 8.621], [7.942, 1.358, 0.298], [8.65, 7.619, 4.935], [6.985, 5.346, 7.241], [6.413, 2.586, 4.039], [9.782, 9.815, 5.058], [2.289, 1.782, 7.785], [7.793, 9.655, 1.483], [0.408, 6.676, 5.076], [3.99, 8.354, 9.221], [2.87, 9.637, 1.795], [8.354, 2.824, 2.212], [5.46, 7.848, 1.435], [10.222, 10.424, 2.666], [6.995, 5.863, 10.593], [8.344, 7.332, 2.443], [5.025, 2.861, 7.737], [4.67, 4.191, 5.465], [7.566, 4.735, 3.9], [0.022, 8.937, 8.522], [0.567, 7.995, 2.762], [0.084, 1.096, 8.578], [1.095, 8.76, 6.304], [3.36, 5.867, 0.336], [6.478, 9.299, 3.854], [8.509, 9.048, 7.356], [4.498, 5.372, 8.504], [0.139, 5.52, 0.017], [4.508, 10.178, 0.064], [5.597, 6.246, 4.463], [5.053, 4.03, 2.477], [5.536, 0.2, 8.824], [1.689, 10.295, 4.277], [2.23, 10.532, 9.584], [9.685, 4.41, 5.289], [10.553, 3.585, 8.347], [9.363, 7.803, 10.508], [8.114, 0.644, 4.142], [2.25, 4.333, 2.486], [10.331, 10.576, 0.136], [3.01, 7.082, 2.904]], "Zr": [[6.175, 4.482, 9.461], [3.647, 8.059, 0.342], [4.987, 7.82, 3.475], [8.696, 0.318, 6.312], [1.354, 6.171, 1.748], [0.897, 9.439, 1.361], [5.094, 5.891, 6.561], [1.353, 5.685, 6.631], [8.515, 2.846, 4.333], [0.83, 3.801, 3.867], [1.324, 10.381, 7.635]]}}, "structure_relaxed_by_dft": {"cubic_cell_side_angstrom": 10.786, "positions_angstrom": {"Al": [[5.757, 4.405, 4.036], [3.192, 10.553, 5.258], [0.718, 2.402, 7.18], [3.777, 8.368, 6.598], [0.452, 4.021, 10.057], [0.136, 0.33, 4.322], [3.855, 0.301, 1.467], [3.902, 10.17, 9.031], [3.045, 5.259, 9.467]], "Hf": [[6.614, 1.736, 7.761], [3.534, 3.595, 1.029], [8.446, 9.224, 3.417], [1.699, 1.654, 10.102], [0.164, 7.045, 9.488], [5.948, 0.556, 4.286], [9.985, 7.984, 6.42], [6.53, 9.374, 7.836], [7.453, 7.57, 0.588], [1.876, 8.093, 4.383], [6.401, 2.624, 1.746], [6.516, 10.632, 0.231], [8.784, 4.462, 7.246], [9.693, 1.427, 1.646], [3.596, 2.689, 6.347], [9.124, 6.01, 3.847], [9.147, 9.616, 9.519], [9.193, 2.011, 9.444]], "N": [[7.791, 3.339, 8.825], [10.061, 6.272, 7.613], [3.845, 8.924, 4.765], [7.097, 8.981, 9.832], [8.334, 2.399, 6.406], [2.281, 3.664, 9.996], [3.312, 10.063, 7.166], [5.576, 0.734, 2.074], [10.537, 2.066, 3.582], [1.492, 7.859, 0.214], [10.656, 5.213, 2.812], [8.202, 0.453, 8.556], [2.759, 1.665, 1.058], [6.601, 0.114, 6.33], [1.627, 3.677, 5.983], [10.645, 2.51, 0.17], [5.399, 3.177, 0.025], [4.081, 1.295, 4.995], [3.054, 6.704, 6.179]], "O": [[0.281, 0.933, 6.135], [5.495, 7.925, 6.912], [1.762, 6.057, 8.62], [7.924, 1.368, 0.31], [8.645, 7.642, 4.933], [6.989, 5.345, 7.199], [6.407, 2.576, 4.024], [9.78, 9.822, 5.06], [2.308, 1.787, 7.793], [7.8, 9.658, 1.472], [0.384, 6.698, 5.079], [4.018, 8.36, 9.181], [2.876, 9.605, 1.794], [8.362, 2.834, 2.212], [5.454, 7.843, 1.417], [10.222, 10.42, 2.671], [6.994, 5.852, 10.568], [8.348, 7.323, 2.438], [5.036, 2.885, 7.742], [4.673, 4.179, 5.454], [7.561, 4.738, 3.91], [0.015, 8.928, 8.516], [0.567, 7.989, 2.757], [0.1, 1.118, 8.581], [1.095, 8.767, 6.297], [3.373, 5.865, 0.324], [6.468, 9.295, 3.83], [8.484, 9.036, 7.374], [4.49, 5.371, 8.493], [0.138, 5.517, 0.029], [4.494, 10.174, 0.053], [5.584, 6.233, 4.444], [5.052, 4.026, 2.464], [5.531, 0.209, 8.817], [1.696, 10.29, 4.275], [2.227, 10.523, 9.582], [9.684, 4.425, 5.284], [10.544, 3.589, 8.348], [9.354, 7.797, 10.513], [8.097, 0.63, 4.122], [2.25, 4.323, 2.468], [10.323, 10.596, 0.124], [3.001, 7.059, 2.925]], "Zr": [[6.159, 4.461, 9.447], [3.658, 8.059, 0.312], [4.978, 7.813, 3.465], [8.666, 0.318, 6.289], [1.358, 6.167, 1.751], [0.899, 9.433, 1.348], [5.103, 5.876, 6.55], [1.338, 5.683, 6.622], [8.515, 2.864, 4.326], [0.848, 3.783, 3.862], [1.317, 10.378, 7.636]]}}, "run_times": ["melt and quench on the learned potential PET-MAD-S 1.6 (with VASP's single points, to correct its pressure), 6 runs (100 atoms): 4,649 to 12,158 s each on 4 vCPUs (AMD EPYC, Intel Xeon).", "r²SCAN+rVV10 relaxation in VASP, 6 runs (100 atoms): 342 to 901 s each on 16 vCPUs (AMD EPYC).", "r²SCAN response to a field in VASP, 4 runs (100 atoms): 1,955 to 2,438 s each on 16 vCPUs (AMD EPYC).", "r²SCAN+rVV10 force constants in VASP, 4 runs (100 atoms): 433 to 1,125 s each on 16 vCPUs (AMD EPYC, Intel Xeon).", "r²SCAN+rVV10 elastic constants in VASP, 6 runs (100 atoms): 772 to 4,415 s each on 16 vCPUs (AMD EPYC).", "HSE06 levels in VASP, 4 runs (100 atoms): 177 to 411 s each on 16 vCPUs (AMD EPYC, Intel Xeon).", "r²SCAN optical spectrum in VASP, 4 runs (100 atoms): 512 to 1,227 s each on 16 vCPUs (AMD EPYC, Intel Xeon)."]}